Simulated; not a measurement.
{"formula": "Y4SiCBi", "space_group": "Cmcm", "property": "Bader charges", "method": {"name": "r²SCAN, with Bader's analysis of the density", "program": "our DFT code", "known_error": "In our tests on over 100 crystals, our DFT code's and VASP's mean charges of an element differed by 0.01 e in the median, and by about 0.3 e at most, in perchlorates, where our DFT code's match a calculation with all the electrons."}, "notes": ["Sites are numbered by element in the order of the structure's list, and are given only where an element's atoms differ by 0.05 e or more.", "A Bader charge is not an oxidation state: in a salt it's usually smaller, and in an alloy it also counts how the atoms share the space.", "Our own script averages the atoms' charges, and gives any maximum of the density on a bond between two like atoms of a non-metal or metalloid to those atoms.", "Electrons between the atoms, as in an electride, count as an atom's unless the density has a maximum there.", "The values leave out spin–orbit coupling."], "values": {"mean_charges_e": {"Y": 1.63, "Si": -2.29, "C": -2.31, "Bi": -1.93}, "charges_of_unlike_sites_e": {"Y1": 1.69, "Y2": 1.62, "Y3": 1.61}, "mean_basin_volumes_Å3": {"Y": 17.2, "Si": 43.1, "C": 17.9, "Bi": 46.2}}, "structure": {"cell": {"a": 6.725, "b": 15.51, "c": 6.744}, "sites": [["Y", "4c", 0, 0.0819, 0.25], ["Y", "4c", 0, 0.4056, 0.25], ["Y", "8d", 0.25, 0.25, 0], ["Si", "4c", 0, 0.8852, 0.25], ["C", "4c", 0, 0.2471, 0.25], ["Bi", "4c", 0, 0.6047, 0.25]], "relaxed_in": "r²SCAN", "starting_structure": "a calculated one from the Alexandria database"}, "ground_state": {"method": "r²SCAN", "program": "our DFT code", "energy_above_hull_meV_per_atom": 41, "magnetic_order": "none"}, "run_times": {"this_property": ["Our DFT code, r²SCAN single point with Bader charges (14 atoms, 288 k-points): 15 s on 16 vCPUs (AMD EPYC)."]}}